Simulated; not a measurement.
{"formula": "Ca7TiN6", "space_group": "Ibam", "property": "lattice thermal conductivity", "of": {"temperature_K": 300}, "method": {"name": "the phonons' Boltzmann equation by relaxation times, with three-phonon and isotope scattering, and wave-like tunnelling between branches, on forces from r²SCAN", "program": "The DFT code and phono3py 4.13, with our own scripts for the force constants", "known_error": "In our tests near 300 K, some in PBEsol, crystals that were too anharmonic for this method or had imaginary modes came out at 0.3 to 4 times the measured value."}, "notes": ["The crystal is taken as perfectly ordered, and any mixing of its elements on one kind of site, as in a solid solution, would usually lower the conductivity, and greatly if their masses differ widely.", "An element's sites are numbered in the order in which the structure lists them.", "Wavevectors q are in the reciprocal axes of the conventional cell.", "The remaining notes are on the crystal's structure and ground state.", "The gap in r²SCAN is typically 20 to 30% too narrow, by our tests."], "caution": "Some of these results are doubtful; see the notes after them.", "structure": {"cell": {"a": 6.293, "b": 11.444, "c": 12.722}, "sites": [["Ca", "4a", 0, 0, 0.25], ["Ca", "8j", 0.2212, 0.0454, 0], ["Ca", "16k", 0.1264, 0.2779, 0.1258], ["Ti", "4b", 0.5, 0, 0.25], ["N", "8j", 0.1115, 0.8429, 0], ["N", "16k", 0.189, 0.3948, 0.3236]], "relaxed_in": "r²SCAN", "starting_structure": "a calculated one from the Materials Project"}, "values": {"conductivity_W_per_m_K": null}, "ground_state": {"method": "r²SCAN", "program": "dft", "energy_above_hull_meV_per_atom": 27, "magnetic_order": "none"}, "notes_on_the_results": {"notes": ["The conductivity isn't settled, since the fitted force constants give imaginary phonons, among them one of 14i cm⁻¹ at the zone-boundary point q = (0, 0, 1) (in the Brillouin zone of Ibam), with 47% of its kinetic energy on Ca (29% on Ca3), 42% on N (41% on N2) and 11% on Ti, so the crystal may be unstable at 0 K in this method, though the error from the fit or the k-points can be as large in a soft mode.", "With the imaginary modes simply left out, phono3py gives 3.6 W/(m K) at 300 K, as a mean over directions, with principal values from 3.0 to 4.0. That is by relaxation times and tunnelling, and without four-phonon scattering. It may be far off, and counts as no value. In our test in DFT, five real crystals with modes of up to 110i cm⁻¹ came out at 0.3 to 1.9 times their measured conductivities.", "Its harmonic spectrum, by frozen waves, leaves it unsettled whether any mode is imaginary. The lowest came out at 8i cm⁻¹ at the zone-boundary point q = (0, 0, 1)."]}, "run_times": {"this_property": ["Drawing of randomly displaced supercells: 2 s on 4 vCPUs (AMD EPYC).", "r²SCAN single point, 54 runs: from 9 s (84 atoms, 4 k-points) to 98 s (84 atoms, 18 k-points) on 16 vCPUs, summing to 27 min.", "r²SCAN DFPT permittivity and Born charges with their ground state (28 atoms, 45 k-points, further k-points of its own for the field's response): 28 s on 16 vCPUs (AMD EPYC).", "phono3py, harmonic phonons, after a fit of force constants to given forces (28 atoms, 210 q-points): 2.2 min on 16 vCPUs (AMD EPYC).", "phono3py, phonon Boltzmann transport by relaxation times with three-phonon scattering, after a fit of force constants to given forces (28 atoms, 210 q-points): 4.7 min on 16 vCPUs (AMD EPYC).", "Together these used 9.1 vCPU-hours."]}}